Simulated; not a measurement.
{"formula": "Te4O9", "space_group": "R-3", "property": "Raman spectrum", "method": {"name": "harmonic modes at Γ, from force constants by displacements in r²SCAN+rVV10, and Born charges and Raman tensors by perturbation theory in r²SCAN, with Placzek's formula for a powder's areas at 532 nm and 300 K, off resonance", "program": "The DFT code, with our own scripts for the modes, their symmetries and their areas", "known_error": "In our tests on 40 insulators, half of 110 measured Raman lines were met within 1.4%, and nine in ten within 7%; the line of largest area was the one that is measured strongest in 8 of 10 crystals (whose spectra we took from memory), and no efficiency was set against a measured one."}, "notes": ["Strongest means of largest area. Widths aren't calculated, and a narrow line may stand taller.", "Only a few kinds of bond are examined in naming a mode's motion, so it may also stretch others.", "The values leave out spin–orbit coupling.", "The remaining notes are on the crystal's structure and ground state.", "The gap in r²SCAN+rVV10 is typically 20 to 30% too narrow, by our tests."], "caution": "Some of these results are doubtful; see the notes after them.", "values": {"lines_allowed_by_symmetry": 26, "strongest_line_cm-1": 339, "strongest_line_percent_of_area": 14, "strongest_line_efficiency_1e-9_per_cm_per_sr": 480, "total_efficiency_1e-9_per_cm_per_sr": 3500, "lines": [{"frequency_cm-1": 70, "symmetry": "Eg", "area_percent_of_strongest": 17, "kinetic_energy_and_motion": "Te 81%, O 19%"}, {"frequency_cm-1": 78, "symmetry": "Ag", "area_percent_of_strongest": 21, "kinetic_energy_and_motion": "Te 80%, O 20%"}, {"frequency_cm-1": 107, "symmetry": "Eg", "area_percent_of_strongest": 15, "kinetic_energy_and_motion": "Te 71%, O 29%"}, {"frequency_cm-1": 117, "symmetry": "Ag", "area_percent_of_strongest": 45, "kinetic_energy_and_motion": "Te 73%, O 27%"}, {"frequency_cm-1": 147, "symmetry": "Eg", "area_percent_of_strongest": 40, "kinetic_energy_and_motion": "Te 74%, O 26%"}, {"frequency_cm-1": 166, "symmetry": "Ag", "area_percent_of_strongest": 1, "kinetic_energy_and_motion": "Te 52%, O 48%"}, {"frequency_cm-1": 178, "symmetry": "Ag", "area_percent_of_strongest": 42, "kinetic_energy_and_motion": "O 52%, Te 48%"}, {"frequency_cm-1": 185, "symmetry": "Eg", "area_percent_of_strongest": 26, "kinetic_energy_and_motion": "O 73%, Te 27%"}, {"frequency_cm-1": 192, "symmetry": "Ag", "area_percent_of_strongest": 19, "kinetic_energy_and_motion": "Te 58%, O 42%"}, {"frequency_cm-1": 207, "symmetry": "Eg", "area_percent_of_strongest": 7, "kinetic_energy_and_motion": "Te 50%, O 50%"}, {"frequency_cm-1": 275, "symmetry": "Eg", "area_percent_of_strongest": 2, "kinetic_energy_and_motion": "O 70%, Te 30%"}, {"frequency_cm-1": 305, "symmetry": "Ag", "area_percent_of_strongest": 64, "kinetic_energy_and_motion": "O 77%, Te 23%; stretches Te–O"}, {"frequency_cm-1": 312, "symmetry": "Ag", "area_percent_of_strongest": 1, "kinetic_energy_and_motion": "O 96%"}, {"frequency_cm-1": 339, "symmetry": "Ag", "area_percent_of_strongest": 100, "kinetic_energy_and_motion": "O 88%"}, {"frequency_cm-1": 348, "symmetry": "Eg", "area_percent_of_strongest": 8, "kinetic_energy_and_motion": "O 81%, Te 19%"}, {"frequency_cm-1": 378, "symmetry": "Eg", "area_percent_of_strongest": "<1", "kinetic_energy_and_motion": "O 92%"}, {"frequency_cm-1": 440, "symmetry": "Ag", "area_percent_of_strongest": 72, "kinetic_energy_and_motion": "O 90%"}, {"frequency_cm-1": 444, "symmetry": "Eg", "area_percent_of_strongest": "<1", "kinetic_energy_and_motion": "O 84%, Te 16%"}, {"frequency_cm-1": 459, "symmetry": "Ag", "area_percent_of_strongest": 1, "kinetic_energy_and_motion": "O 73%, Te 27%"}, {"frequency_cm-1": 480, "symmetry": "Eg", "area_percent_of_strongest": 5, "kinetic_energy_and_motion": "O 93%"}, {"frequency_cm-1": 578, "symmetry": "Eg", "area_percent_of_strongest": 8, "kinetic_energy_and_motion": "O 94%; stretches Te–O"}, {"frequency_cm-1": 622, "symmetry": "Ag", "area_percent_of_strongest": 40, "kinetic_energy_and_motion": "O 95%; stretches Te–O"}, {"frequency_cm-1": 631, "symmetry": "Eg", "area_percent_of_strongest": 2, "kinetic_energy_and_motion": "O 94%; stretches Te–O"}, {"frequency_cm-1": 690, "symmetry": "Ag", "area_percent_of_strongest": 89, "kinetic_energy_and_motion": "O 97%; stretches Te–O"}, {"frequency_cm-1": 758, "symmetry": "Eg", "area_percent_of_strongest": 25, "kinetic_energy_and_motion": "O 93%; stretches Te–O"}, {"frequency_cm-1": 802, "symmetry": "Ag", "area_percent_of_strongest": 81, "kinetic_energy_and_motion": "O 96%; stretches Te–O"}], "optical_modes_by_where_symmetry_allows_them": {"Raman": "13Ag + 13Eg", "infrared": "12Au + 12Eu"}, "mean_electronic_permittivity": 4.65}, "structure": {"cell": {"a": 9.327, "c": 14.464}, "sites": [["Te", "6c", 0, 0, 0.1817], ["Te", "18f", 0.0214, 0.2847, 0.5808], ["O", "18f", 0.0187, 0.1735, 0.2593], ["O", "18f", 0.0303, 0.7713, 0.5461], ["O", "18f", 0.0328, 0.1795, 0.9004]], "relaxed_in": "r²SCAN+rVV10", "starting_structure": "a measured one from the Crystallography Open Database"}, "ground_state": {"method": "r²SCAN+rVV10", "program": "dft", "energy_above_hull_meV_per_atom": 0, "magnetic_order": "none"}, "notes_on_the_results": {"notes": ["The line at 690 cm⁻¹ is 89% as strong as the strongest, so a small error could make them change places.", "In the vibration at 339 cm⁻¹, with the largest move of an atom taken as 0.1 Å, the first-order changes of length include −0.01 to +0.06 Å for Te–O (1.90 to 2.12 Å long, and changing most at 2.12).", "With a least direct gap of only 2.98 eV in r²SCAN+rVV10, the Raman strengths are rough, and in our test a gap of 1.2 eV gave ZnO the wrong strongest line. They grow fast as a gap narrows, so any error in the gap shows in them, and a laser of 2.33 eV that is near the real gap, or above it, gives other strengths, by resonance.", "A separate calculation of its harmonic spectrum, by frozen waves, found no imaginary mode at its own wavevectors."]}, "run_times": {"this_property": ["r²SCAN+rVV10 finite-difference Γ-point phonons with their ground state (26 atoms, 50 k-points): 3.6 min on 16 vCPUs (AMD EPYC).", "r²SCAN DFPT permittivity and Born charges with their ground state (26 atoms, 50 k-points, further k-points of its own for the field's response): 38 s on 4 vCPUs (AMD EPYC 9R45).", "r²SCAN DFPT Raman tensors and χ⁽²⁾ with their ground state (26 atoms, 4×4×4 k-mesh, further k-points of its own for the field's response): 1.9 min on 16 vCPUs (AMD EPYC).", "Together these used 91 vCPU-minutes."]}}